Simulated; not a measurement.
{"formula": "CdSe", "space_group": "P6_3mc", "property": "an insulator's gap by self-consistent GW, the same whatever the starting functional", "method": {"name": "QSGW, starting from the crystal as relaxed in r²SCAN+rVV10", "program": "VASP 6.6.1; our DFT code", "as_run": ["QSGW, by VASP on top of our DFT code's G₀W₀, on the structure that r²SCAN+rVV10 relaxed in our DFT code, without spin–orbit coupling or phonons. Starting from HSE06, the levels and orbitals are iterated in both G and the screening."], "by_quantity": ["band gap, least direct gap: QSGW"], "in_general": "Quasiparticle self-consistent GW iterates the levels and orbitals until they reproduce themselves, so it doesn't depend on the starting functional. Its screening lacks the attraction between electrons and holes and is too weak, so its gaps were 0.55 eV wider than measured ones on average over 154 crystals (Großmann and colleagues, 2025). Spin–orbit coupling and phonons, which both narrow gaps, are left out. Our DFT code calculates the first step and VASP the further cycles. Our own scripts extrapolate the first step in plane waves and k-points, add the cycles' change, corrected for their coarse mesh, and interpolate onto denser bands."}, "notes": ["QSGW, by VASP on top of our DFT code's G₀W₀, on the structure that r²SCAN+rVV10 relaxed in our DFT code, without spin–orbit coupling or phonons. Starting from HSE06, the levels and orbitals are iterated in both G and the screening."], "values": {"band_gap_by_QSGW_in_eV": 2.33, "least_direct_gap_by_QSGW_in_eV": 2.33}, "structure": {"cell": {"a": 4.317, "c": 7.041}, "sites": [["Cd", "2b", "1/3", "2/3", 0], ["Se", "2b", "1/3", "2/3", 0.3759]], "relaxed_in": "r²SCAN+rVV10", "starting_structure": "a measured one from the Crystallography Open Database"}, "notes_on_the_results": {"notes": ["Band gap by QSGW: 2.33 eV, direct, at Γ.", "Between the two edge states HSE06 gives a gap of 1.58 eV, one step of GW from it gives 2.05 and QSGW gives 2.33."], "on_the_method": {"caveats": ["The numerical error is about ±0.08 eV, its largest part from the first step's extrapolations."], "uncertainty_of_the_calculation": {"band gap": "0.08 eV"}}}, "run_times": {"this_calculation": ["Our DFT code, G₀W₀@HSE06 quasiparticle energies with their ground state (4 atoms, 75 k-points, 294 bands, 100 eV screening cutoff): 4.0 min on 4 vCPUs (Intel Xeon).", "Our DFT code, G₀W₀@HSE06 quasiparticle energies with their ground state (4 atoms, 144 k-points, 294 bands, 100 eV screening cutoff): 4.2 min on 16 vCPUs (Intel Xeon).", "Our DFT code, G₀W₀@r²SCAN quasiparticle energies with their ground state, 3 runs (4 atoms, 2×2×2 k-mesh): from 8 s (294 bands, 100 eV screening cutoff) to 2.9 min (1,118 bands, 260 eV screening cutoff) on 4 vCPUs (Intel Xeon), summing to 3.7 min.", "Our DFT code, G₀W₀@r²SCAN quasiparticle energies with their ground state (4 atoms, 2×2×2 k-mesh, 2,101 bands, 400 eV screening cutoff): 8.2 min on 16 vCPUs (Intel Xeon).", "Our DFT code, r²SCAN+rVV10 single point with band energies, 2 runs (4 atoms, 108 k-points): 8 s (bands at 22 k-points) and 15 s (bands at 4 k-points) on 4 vCPUs (Intel Xeon)."]}}